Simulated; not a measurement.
{"formula": "C10H16Br2N2Ni", "space_group": "P-1", "property": "relaxed structure and formation energy", "method": {"name": "r²SCAN+rVV10", "program": "dft", "known_error": "On molecular and organic crystals with hydrogen in our tests, none with a Hubbard U, it put 14 formation energies 0.1 eV per atom below their measured enthalpies, and made volumes 5% too small, on average. Its competing phases and elements may have used any of our builds. Put on one zero, their energies agreed within 0.13 meV per atom in nine of ten, but about one magnetic run in fifty ended in another state."}, "notes": ["The hull is built from a list of measured and predicted phases of these elements, in the same method. Most of those were relaxed by a learned potential and then loosely by DFT, which in a few left the potential's cell as it was.", "In our tests the cohesive energies of 22 transition metals missed by 0.4 eV per atom on average, and a compound carries its elements' errors in proportion.", "The formation energy leaves out zero-point energy, which matters with so much hydrogen, and in our tests those of compounds rich in N–H bonds lay 0.06 to 0.19 eV per atom below their measured enthalpies.", "The cohesive energy is relative to free atoms, and not to free molecules.", "An organic compound can lie far above the hull and still keep, since its bonds change only over high barriers.", "The groups are judged by their atoms' distances, and leave out bonds to metals.", "A label such as N1 counts that element's sites, in the structure's order.", "Our list of phases has no other structure of this formula, so none was compared.", "Without a U, the gap in r²SCAN+rVV10 of a compound with moments on an open d shell can be several times too narrow.", "r²SCAN+rVV10 can choose the wrong magnetic order, or give one to a crystal that really has none."], "caution": "Some of these results are doubtful; see the notes after them.", "structure": {"cell": {"a": 7.84, "b": 8.446, "c": 10.318, "alpha": 75.7, "beta": 90.07, "gamma": 71.97}, "sites": [["N", "2i", 0.1995, 0.0401, 0.1901], ["N", "2i", 0.1953, 0.7009, 0.3822], ["H", "2i", -0.0063, 0.5385, 0.8152], ["H", "2i", 0.0477, 0.6473, 0.9278], ["H", "2i", 0.0729, 0.7162, 0.7547], ["H", "2i", 0.0536, 0.6692, 0.5488], ["H", "2i", 0.1321, 0.0537, 0.1007], ["H", "2i", 0.2108, 0.3518, 0.6308], ["H", "2i", 0.2631, 0.2005, 0.2923], ["H", "2i", 0.2726, 0.2846, -0.0127], ["H", "2i", 0.2596, 0.7663, 0.1027], ["H", "2i", 0.3038, 0.4172, 0.088], ["H", "2i", 0.4614, 0.21, 0.108], ["H", "2i", 0.4573, 0.9003, 0.2852], ["H", "2i", 0.4498, 0.9596, 0.1091], ["H", "2i", 0.4518, 0.2147, 0.4954], ["H", "2i", 0.4905, 0.6678, 0.1519], ["H", "2i", 0.4757, 0.6026, 0.7092], ["Ni", "2i", 0.0476, 0.9481, 0.3308], ["C", "2i", 0.0114, 0.3351, 0.1729], ["C", "2i", 0.1589, 0.6023, 0.4952], ["C", "2i", 0.2046, 0.2146, 0.1923], ["C", "2i", 0.2465, 0.4273, 0.54], ["C", "2i", 0.3185, 0.2844, 0.0875], ["C", "2i", 0.3242, 0.6292, 0.309], ["C", "2i", 0.3638, 0.7406, 0.1834], ["C", "2i", 0.3784, 0.9133, 0.1935], ["C", "2i", 0.3794, 0.3515, 0.4649], ["C", "2i", 0.4189, 0.4533, 0.3496], ["Br", "2i", 0.1479, 0.0821, 0.8461], ["Br", "2i", 0.2115, -0.002, 0.5283]], "relaxed_in": "r²SCAN+rVV10", "before_relaxation": {"source": "a measured one from the Crystallography Open Database", "space_group": "P-1", "cell": {"a": 8.012, "b": 8.614, "c": 10.472, "alpha": 76.29, "beta": 89.2, "gamma": 71.4}, "sites": [["N", "2i", 0.1951, 0.038, 0.1916], ["N", "2i", 0.1979, 0.7021, 0.3785], ["H", "2i", 0.0001, 0.5643, 0.8185], ["H", "2i", 0.0453, 0.6672, 0.9102], ["H", "2i", 0.0614, 0.7203, 0.7578], ["H", "2i", 0.0742, 0.6496, 0.5388], ["H", "2i", 0.141, 0.044, 0.114], ["H", "2i", 0.2222, 0.3646, 0.6024], ["H", "2i", 0.2425, 0.2076, 0.2781], ["H", "2i", 0.2548, 0.2892, 0.0003], ["H", "2i", 0.2774, 0.7642, 0.1154], ["H", "2i", 0.2999, 0.3912, 0.0929], ["H", "2i", 0.4229, 0.2067, 0.0985], ["H", "2i", 0.4358, 0.8991, 0.28], ["H", "2i", 0.438, 0.9572, 0.1265], ["H", "2i", 0.4416, 0.2448, 0.4755], ["H", "2i", 0.4789, 0.6831, 0.1573], ["H", "2i", 0.4897, 0.587, 0.7071], ["Ni", "2i", 0.0451, 0.9466, 0.3313], ["C", "2i", 0.0046, 0.3252, 0.1748], ["C", "2i", 0.1623, 0.6013, 0.4877], ["C", "2i", 0.1934, 0.2114, 0.1918], ["C", "2i", 0.2504, 0.4306, 0.5268], ["C", "2i", 0.303, 0.2811, 0.086], ["C", "2i", 0.3258, 0.6336, 0.3055], ["C", "2i", 0.366, 0.7442, 0.1849], ["C", "2i", 0.373, 0.9139, 0.1972], ["C", "2i", 0.3807, 0.3602, 0.4519], ["C", "2i", 0.4201, 0.4599, 0.3431], ["Br", "2i", 0.1458, 0.0831, 0.8405], ["Br", "2i", 0.2068, 0.0025, 0.5229]]}}, "values": {"formation_energy_eV_per_atom": -0.183, "energy_above_hull_meV_per_atom": 133, "cohesive_energy_eV_per_atom": 4.44, "band_gap_eV": 2.11, "gap_is_direct": true, "least_direct_gap_eV": 2.11, "density_g_per_cm3": 2.03, "volume_Å3_per_atom": 10.12, "magnetic_order": "antiferromagnetic", "kind_of_order_is_decided_in_this_method": true, "net_moment_μB_per_formula_unit": 0.0, "covalent_groups_of_non_metals_per_formula_unit": {"C10H16N2": 1}, "dimensions_of_bonding": 0, "is_polar": false, "nearest_neighbours_Å": {"N–H": 1.03, "H–C": 1.08, "N–C": 1.34, "N–Ni": 1.98, "Ni–Br": 2.49}, "neighbours": {"N1": "1 H at 1.03 Å, 2 C at 1.47 and 1.49 Å (C–N–C 114°) and 1 Ni at 2.04 Å", "N2": "2 C at 1.34 Å (120° apart) and 1 Ni at 1.98 Å", "H1, H2, H3, H4, H6, H7, H8, H9, H10, H11, H12, H13, H14, H15 and H16": "1 C at 1.08 to 1.10 Å", "H5": "1 N at 1.03 Å, facing 1 Br at 2.58 Å (N–H···Br 147°)", "Ni": "2 N at 1.98 and 2.04 Å (99° apart) and 3 Br (2 at 2.49 and 1 at 2.60 Å)", "C1 and C5": "3 H at 1.09 to 1.10 Å and 1 C at 1.52 to 1.53 Å", "C2": "1 H at 1.08 Å, 1 N at 1.34 Å and 1 C at 1.38 Å (N–C–C 123°)", "C3": "1 H at 1.09 Å, 1 N at 1.49 Å and 2 C at 1.52 and 1.53 Å", "C4, C9 and C10": "1 H at 1.08 to 1.09 Å and 2 C at 1.38 to 1.39 Å (C–C–C 118 to 120°)", "C6": "1 N at 1.34 Å and 2 C at 1.39 and 1.50 Å", "C7": "2 H at 1.09 and 1.10 Å (107° apart) and 2 C at 1.50 and 1.53 Å (C–C–C 116°)", "C8": "2 H at 1.09 Å (107° apart), 1 N at 1.47 Å and 1 C at 1.53 Å (N–C–C 111°)", "Br1": "1 Ni at 2.49 Å", "Br2": "2 Ni at 2.49 and 2.60 Å (97° apart)"}, "shortest_distances_of_other_pairs_Å": {"Ni–C": 2.85, "Ni–Ni": 3.82}, "lowest_mixture_of_other_formulas": [{"formula": "NH4Br", "space_group": "P-43m", "share_of_atoms": 0.387, "formation_energy_eV_per_atom": -0.6, "structure_is_from": "the Materials Project"}, {"formula": "CH4", "space_group": "I-43m", "share_of_atoms": 0.323, "formation_energy_eV_per_atom": -0.258, "structure_is_from": "the Materials Project"}, {"formula": "C", "share_of_atoms": 0.258}, {"formula": "Ni", "share_of_atoms": 0.032}], "energy_above_that_mixture_meV_per_atom": 133}, "measured": ["Measured at 295 K: a = 8.012 Å, b = 8.614 Å, c = 10.472 Å, α = 76.29°, β = 89.20° and γ = 71.40° (Lin et al., Dalton transactions, 2012; COD 7019125). The relaxed volume is 5.5% smaller. In the measured cell, the relaxed fractional coordinates put every atom but H within 0.15 Å of its measured place, and every H within 0.34 Å. A measured place of H is often rough, above all where it was found with X-rays, which hardly see H and put it too near the atom that it is bonded to."], "notes_on_the_results": {"notes": ["DFT reaches this structure both by itself and after a learned potential has taken the relaxation's first steps. No distortion of lower symmetry was looked for, except any that an order of spins or orbitals brings, so the crystal may be unstable against one.", "Some of its opposed spins lie within one molecule or ion, so they may only be paired there, with no long-range order.", "Its volume ends 6% smaller than in the measured structure from which it began. The calculation leaves out thermal and zero-point expansion.", "Through its 2 N and 3 Br, Ni shares an edge with 1 Ni. That count leaves out C.", "The strongest bonds, judged by their lengths, form separate Ni₂C₂₀N₄H₃₂Br₄ groups, and the shortest contact between those is H–H at 2.25 Å. Between atoms other than H it is C–C at 3.29 Å.", "The formation energy is relative to N₂ molecules, H₂ molecules, ferromagnetic fcc Ni, graphite and solid Br₂.", "The band gap is direct, at the zone-boundary point k = (0.5, 0.5, 0). The valence bands are as high at the zone-boundary point k = (0.5, 0, 0), to within 0.01 eV. Here k is in the reciprocal axes of the conventional cell."]}, "run_times": {"relaxation_and_ground_state": ["The learned potential PET-OMat, first guess at the structure, which DFT may not use (62 atoms): 57 s on 4 vCPUs (AMD EPYC).", "r²SCAN+rVV10 single point, 26 runs: from 6 s (62 atoms, 12 k-points, light settings) to 35 s (124 atoms, 9 k-points, spin-polarised, light settings) on 16 vCPUs, summing to 6.5 min.", "r²SCAN+rVV10 relaxation, 5 runs (62 atoms, spin-polarised): from 16 s (18 k-points, 2 steps) to 2.2 min (75 k-points, 5 steps) on 16 vCPUs, summing to 5.4 min.", "r²SCAN+rVV10 single point with band energies, 3 runs (62 atoms, 75 k-points, spin-polarised): from 87 s (bands at 15 k-points) to 2.5 min (bands at 94 k-points) on 16 vCPUs (AMD EPYC), summing to 5.6 min.", "Together these used 4.7 vCPU-hours."]}}